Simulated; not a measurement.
{"formula": "BaNiPu2N4", "space_group": "Cmcm", "property": "Bader charges", "method": {"name": "r²SCAN, with Bader's analysis of the density", "program": "our DFT code", "known_error": "In our tests on over 100 crystals, our DFT code's and VASP's mean charges of an element differed by 0.01 e in the median, and by about 0.3 e at most, in perchlorates, where our DFT code's match a calculation with all the electrons."}, "notes": ["Sites are numbered by element in the order of the structure's list, and are given only where an element's atoms differ by 0.05 e or more.", "A Bader charge is not an oxidation state: in a salt it's usually smaller, and in an alloy it also counts how the atoms share the space.", "Our own script averages the atoms' charges, and gives any maximum of the density on a bond between two like atoms of a non-metal or metalloid to those atoms.", "Electrons between the atoms, as in an electride, count as an atom's unless the density has a maximum there.", "The values leave out spin–orbit coupling.", "The remaining notes are on the crystal's structure and ground state.", "A partly filled 5f shell has several states in r²SCAN, and a calculation can end in one that is up to 0.1 eV per atom above the lowest, with another gap and another ranking of the magnetic orders. In our tests, r²SCAN's volumes for metals with moments on plutonium ran from 6% too small to 10% too large.", "The ground state's moments on plutonium are the spins alone, without the orbital moments that spin–orbit coupling brings. The real moments on plutonium, and their order, may be quite different, and in many such metals they vanish.", "DFT can miss strong correlation in the 5f bands of plutonium, so the real states at the Fermi level may be quite different.", "r²SCAN can give a metal moments that are too large, or that the real one lacks, and can choose the wrong order."], "caution": "The crystal's structure or ground state is in some doubt; see the notes after the results.", "structure": {"cell": {"a": 3.522, "b": 11.845, "c": 11.59}, "sites": [["Ba", "4c", 0, 0.0946, 0.25], ["Ni", "4c", 0, 0.821, 0.25], ["Pu", "8f", 0, 0.3664, 0.0567], ["N", "4a", 0, 0, 0], ["N", "4c", 0, 0.407, 0.25], ["N", "8f", 0, 0.254, 0.6022]], "relaxed_in": "r²SCAN", "starting_structure": "a calculated one from the Alexandria database"}, "values": {"mean_charges_e": {"Ba": 1.38, "Ni": 0.63, "Pu": 1.99, "N": -1.5}, "charges_of_unlike_sites_e": {"N1": -1.6, "N2": -1.44, "N3": -1.47}, "mean_basin_volumes_Å3": {"Ba": 23.3, "Ni": 10.5, "Pu": 16.8, "N": 13.4}}, "ground_state": {"method": "r²SCAN", "program": "our DFT code", "energy_above_hull_meV_per_atom": 0, "magnetic_order": "ferrimagnetic"}, "notes_on_the_results": {"notes": ["The remaining notes are on the crystal's structure and ground state.", "Without a U, r²SCAN may turn an insulating nitride with moments into a metal: in our tests HSE06 opened a gap of over 0.3 eV in 12 of 40 such metals.", "Spin–orbit coupling takes the ground state's density of states at the Fermi level from 0.37 to 0.28 per eV per atom."]}, "run_times": {"this_property": ["Our DFT code, r²SCAN single point with Bader charges (16 atoms, 480 k-points, spin-polarised): 3.8 min on 16 vCPUs (Intel Xeon)."]}}